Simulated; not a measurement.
{"formula": "Cs2CrVBr6", "space_group": "C2/m", "property": "magnetic ground state among collinear orders", "method": {"name": "r²SCAN+U+rVV10 (U = 1 eV on Cr and 1 eV on V)", "program": "dft", "known_error": "On oxides and halides with a U in our tests, it told rightly whether a magnet has a net moment or is an antiferromagnet in 158 of 184, missed measured ordered moments by 0.3 μB on average, and gave an order to 10 of 11 that really have none. Its competing phases and elements may have used any of our builds. Put on one zero, their energies agreed within 0.13 meV per atom in nine of ten, but about one magnetic run in fifty ended in another state."}, "notes": ["The moments are spins alone, and a site's is that within a sphere whose radius is about 0.4 of its atom's shortest bond.", "In our tests on five chlorides and bromides, the gap in r²SCAN with a U was up to 1.5 eV too narrow."], "caution": "Some of these results are doubtful; see the notes after them.", "values": {"magnetic_order": "antiferromagnetic", "kind_of_order_is_decided_in_this_method": false, "net_moment_μB_per_formula_unit": 0.0, "site_moments_μB": {"Cr": [3.55, -3.55], "V": [2.55, -2.55]}, "list_of_orders": [{"order": "the ground state's order (spins opposed in all of the Cr–V pairs at 3.23 Å, all of the Cr–Cr pairs at 7.42 Å and half at 7.56 Å)", "energy_meV_per_magnetic_atom": -53}, {"order": "Cr opposed to V (spins opposed in all of the Cr–V pairs at 3.23 Å, none of the Cr–Cr pairs at 7.42 Å and none at 7.56 Å)", "energy_meV_per_magnetic_atom": -53}, {"order": "spins opposed in all of the Cr–V pairs at 3.23 Å, none of the Cr–Cr pairs at 7.42 Å and all at 7.56 Å", "energy_meV_per_magnetic_atom": -52}, {"order": "parallel spins", "energy_meV_per_magnetic_atom": 0}]}, "structure": {"cell": {"a": 13.223, "b": 7.438, "c": 6.356, "beta": 91.54}, "sites": [["Cs", "4i", 0.3278, 0, 0.2464], ["Cr", "2a", 0, 0, 0], ["V", "2c", 0, 0, 0.5], ["Br", "4i", 0.1703, 0, 0.7294], ["Br", "8j", 0.0756, 0.243, 0.2443]], "relaxed_in": "r²SCAN+U+rVV10 (U = 1 eV on Cr and 1 eV on V)", "starting_structure": "a calculated one, made by putting other elements into a structure from the Materials Project or the Crystallography Open Database and relaxing it with the learned potential PET-OMat"}, "ground_state": {"method": "r²SCAN+U+rVV10", "program": "dft", "energy_above_hull_meV_per_atom": 2}, "notes_on_the_results": {"notes": ["By their coarse meshes of k-points, the list's energies can be several meV off.", "The magnetic order is undecided, since the lowest states are too close to rank with confidence. One of them has a net moment of 1.0 μB per formula unit, and the values are for another. Spins are opposed in all of the Cr–V pairs at 3.18 Å. The spins form alternating (1 1 −2) layers, 2.9 Å apart.", "This is the lowest state found from ten collinear starts. The list's distances and energies, per Cr or V atom, are from rougher runs with fewer k-points, on the structure relaxed from parallel spins. With the two compared states relaxed and with the full k-points, this state lies 58 meV per Cr or V atom below parallel spins. The gap depends on the order: in r²SCAN+U+rVV10 and on the same k-points, another state, with a net moment of 1.0 μB per formula unit, has a gap that is 0.14 eV narrower. The list leaves out further states, from −27 up.", "The electrons with a U may settle in several states, and this is the lowest that a search found in this cell."]}}